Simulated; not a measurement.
{"formula": "YF3", "space_group": "Pnma", "property": "refractive index and optical absorption", "method": {"name": "r²SCAN by independent particles, moved to HSE06's gap, without excitons, local fields, phonons or spin–orbit coupling", "program": "dft", "known_error": "In our tests on 54 crystals with direct gaps over 1.2 eV, it missed the refractive index measured below the gap by 3% on average, while Abbe numbers were about a quarter too high, and absorption near the edge was often only half the measured."}, "notes": ["The onsets rest on HSE06's gap, which is too narrow in such halides, and leave out excitons, which lower a real edge and so take back part of that error. In our tests on five, that gap lay from 1.5 eV under the measured edge of absorption to 0.3 above it.", "Coordinates of k are in the reciprocal axes of the conventional cell.", "The remaining notes are on the crystal's structure and ground state.", "The gap of a halide in r²SCAN is typically 25 to 35% too narrow, by our tests."], "values": {"refractive_index_at_long_wavelengths": 1.56, "electronic_permittivity": 2.45, "refractive_index_at_589_nm": 1.57, "refractive_index_at_589_nm_by_polarisation": {"along a": 1.59, "along b": 1.57, "along c": 1.55}, "birefringence_at_long_wavelengths": 0.036, "birefringence_at_589_nm": 0.036, "abbe_number": 100, "onset_of_direct_absorption_at_1_per_μm_eV": 10.39, "onset_above_band_gap_eV": 0.13, "onset_of_direct_absorption_at_10_per_μm_eV": 10.66, "direct_absorption_at_589_nm_per_μm": 0, "efficiency_of_an_ideal_solar_cell_0.5_μm_thick_by_direct_absorption_percent": 0.0}, "measured": ["Measured: electronic permittivity 2.453 (along c, 295 K, polarized infrared reflectance).", "Measured: electronic permittivity 2.397 (along b, 295 K, polarized infrared reflectance).", "Measured: refractive index 1.46 (at 2500 nm)."], "structure": {"cell": {"a": 6.376, "b": 6.863, "c": 4.377}, "sites": [["Y", "4c", 0.1311, 0.25, 0.062], ["F", "4c", 0.4774, 0.25, 0.9118], ["F", "8d", 0.1653, 0.5632, 0.8796]], "relaxed_in": "r²SCAN", "starting_structure": "a measured one from the Crystallography Open Database"}, "ground_state": {"method": "r²SCAN", "program": "dft", "energy_above_hull_meV_per_atom": 0, "magnetic_order": "none"}, "notes_on_the_results": {"notes": ["Every transition is moved up by 1.59 eV, which makes the least direct gap 10.26 eV, as in HSE06. That is also its band gap.", "The transition across r²SCAN's least direct gap, at a point near k = (0, 0, 0.48), is weak: its Kane energy 2|p|²/m is 0.02 eV, as a mean over polarisations (0.00 along a, 0.05 along b and 0.00 along c). Several states lie at each end, and the Kane energy is summed over those at one end. The first transition at that point whose mean Kane energy is 1 eV or more lies 0.62 eV higher.", "Some polarisation reaches 1 per μm at 10.37 eV, and at 10.51 eV all of them do, a spread of 0.14 eV. By axis, it is first reached at 10.51 eV along a, 10.39 eV along b and 10.37 eV along c.", "Up to 17 eV, the mean ε₂, smoothed, has a peak of 5.4 at 12.1 eV."]}, "run_times": {"this_property": ["HSE06 single point with band energies (16 atoms, 45 k-points, bands at 2 k-points): 37 s on 16 vCPUs (Intel Xeon).", "r²SCAN single point with independent-particle optics, 2 runs (16 atoms, 90 k-points): 11 s (1 k-point for the optics, 59 empty bands) and 2.0 min (76 empty bands) on 4 vCPUs (AMD EPYC).", "Together these used 19 vCPU-minutes."]}}